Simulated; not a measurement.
{"reaction": "TaCl4(NMe2) → TaHCl4 + MeN=CH2", "what": "β-Hydride elimination from NMe2 in tetrachloro(dimethylamido)tantalum, in the gas", "ligands": {"NMe2": "dimethylamido"}, "about": "Each species is calculated as one uncharged molecule in vacuum, in its lowest form found, whatever its form in a real solid, liquid or vapour. Molecules are chosen to fill series, and some have never been made.", "series": ["β-Hydride elimination from X in TaCl4X, in the gas", "β-Hydride elimination from NMe2 in Ta(NMe2)Z4, in the gas"], "method": {"program": "The DFT code, in Gaussian basis sets, with all electrons and scalar relativity (X2C).", "structures": "Shapes, conformers and spins were searched with the learned potential OrbMol-v2. The lowest few of each spin were then relaxed in PBE0-D3(BJ), which also gave the harmonic vibrations. That used x2c-TZVPPall on C and H, and the energies' basis on other atoms.", "energies": "Single points on those structures, each with a search for lower electronic states, in x2c-TZVPPall (quadruple zeta from K on) with added diffuse functions, and with no counterpoise correction. Open shells are unrestricted, and so is a singlet where that lowers it. Each species has the spin that is lowest in ωB97M-V, which is the main method. ωB97M(2) is a double hybrid.", "CCSD(T)": "On restricted Hartree–Fock orbitals, in x2c-TZVPPall, plus MP2's change on going to x2c-QZVPPall with added diffuse functions. Hf to Hg instead have cc-pwCVTZ-PP and cc-pwCVQZ-PP, with core potentials. The valence is correlated, with any shells just under it, and the rest is frozen. It isn't extrapolated to a complete basis.", "thermal_terms": "An ideal gas at 1 bar, of rigid rotors with PBE0-D3(BJ)'s unscaled harmonic vibrations. The entropy of modes under about 100 cm⁻¹ is damped by Grimme's formula. Only one conformer counts, so entropies and free energies of floppy molecules are rough. All the methods share these terms, and the spin–orbit shift.", "charges_and_bond_orders": "Intrinsic charges and spin populations come from the DFT code's own form of intrinsic atomic orbitals, and bond orders are Wiberg–Mayer indices in similar orbitals.", "spin_orbit_coupling": "Its shift is that of self-consistent two-component PBE0, in a triple-zeta basis with spin–orbit core potentials on heavy atoms. A light degenerate radical has its first-order lowering instead, and a free F, Cl or Br atom has its hydride's shift plus that lowering (an atom's from the DFT code's built-in PBE atom)."}, "check_against_measurements": "This kind of step is unchecked, as the check had no such case. On 16 measured enthalpies of reductive elimination (of H2, CH4, SiH4 or a halogen, mostly from groups 13 and 14), ωB97M-V is off by a mean of 11 kJ/mol (3.7%), and passes the marks that were set beforehand.", "check_of_the_search": "Of 139 random reactions that were searched again, with 2.5 times the effort and other random starts, 0 of 263 species and 2 of 32 saddles came out over 4 kJ/mol lower. The largest fall in a barrier was 41 kJ/mol (13%). The reaction enthalpies moved by a mean of 0.1 kJ/mol (0.04%). That leaves out 1 whose repeat hadn't ended.", "products_less_reactants": {"enthalpy_at_298_K_kJ_per_mol": {"ωB97M-V": 205.6, "PBE0-D3(BJ)": 216.1, "r²SCAN-D4": 212.4, "ωB97M(2)": 215.6, "CCSD(T)": 210.9}, "agreement": "The 5 values agree on its sign. They span 11 kJ/mol, or 5% of ωB97M-V's.", "its_parts_kJ_per_mol": {"ωB97M-V electronic energy": 222.9, "spin–orbit shift": -0.3, "PBE0-D3(BJ) zero-point energy": -16.5, "heating to 298 K": -0.5}, "PBE0-D3(BJ)_entropy_at_298_K_J_per_mol_K": 169, "ωB97M-V_Gibbs_energy_at_1_bar_kJ_per_mol": {"298 K": 155, "500 K": 119, "700 K": 85}, "D3(BJ)_dispersion's_part_of_PBE0's_value_kJ_per_mol": 18.6}, "barrier": {"path": "One step, in the reactant's spin, in which a hydrogen moves from the ligand's β carbon to the centre, through a four-membered ring. No other mechanism was searched, and one may be faster.", "search": "It's the lowest found in 16 tries with the learned potential OrbMol-v2, refined in PBE0-D3(BJ). Only the potential's own saddle, which lies close by, was followed downhill to both sides.", "check_against_measurements": "This reaction counts as unchecked, as the check had too few cases like it. A check on 9 measured activation energies (of β-hydride elimination from alkyls of B, Al and Ga, and of the decay of SiH4, Si2H6 and GeH4) missed its marks, as only 5 gave a saddle in PBE0. With ωB97M-V added for such saddles, 9 of the same cases give one, and ωB97M-V is off by a mean of 10 kJ/mol (6.3%), and most on Si2H6, whose saddle lies under its products. Its changes between like molecules are 83% off, and too few are clear for a verdict.", "notes": ["In enthalpy the saddle lies below the separate products, so parting those takes more than this barrier."], "from_the_separate_reactants_to_the_saddle_without_tunnelling": {"enthalpy_at_298_K_kJ_per_mol": {"ωB97M-V": 176.7, "PBE0-D3(BJ)": 185.4, "r²SCAN-D4": 180.1, "ωB97M(2)": 180.0, "CCSD(T)": 179.5}, "agreement": "The 5 values agree on its sign. They span 9 kJ/mol, or 5% of ωB97M-V's.", "its_parts_kJ_per_mol": {"ωB97M-V electronic energy": 190.5, "spin–orbit shift": 0.4, "PBE0-D3(BJ) zero-point energy": -12.0, "heating to 298 K": -2.3}, "PBE0-D3(BJ)_entropy_at_298_K_J_per_mol_K": -6, "ωB97M-V_Gibbs_energy_at_1_bar_kJ_per_mol": {"298 K": 178, "500 K": 179, "700 K": 180}, "D3(BJ)_dispersion's_part_of_PBE0's_value_kJ_per_mol": -2.1}, "saddle_in_PBE0-D3(BJ)": {"imaginary_wavenumber_cm⁻¹": 356, "breaking": [{"bond": "C–H", "length_Å": 1.928, "order": 0.17}, {"bond": "Ta–N", "length_Å": 2.269, "order": 0.43}], "forming": [{"bond": "Ta–H", "length_Å": 1.81, "order": 0.59}], "moving_hydrogen's_intrinsic_charge_e": -0.19, "centre's_intrinsic_charge_e": 1.27, "atoms_Å": "Ta 0.000 0.000 0.000; Cl -0.404 2.271 0.136; Cl 0.682 -2.141 0.590; Cl -2.201 -0.500 0.280; Cl 0.353 -0.252 -2.278; C 2.239 0.879 1.232; N 2.203 0.542 -0.016; C 3.190 -0.414 -0.494; H 1.739 1.783 1.558; H 2.919 0.391 1.936; H 0.499 0.212 1.727; H 2.757 -1.063 -1.250; H 3.592 -1.026 0.319; H 4.004 0.147 -0.956"}}, "rates": {"method": "Transition-state theory for this one path, with no tunnelling or recrossing. It's capped where the step or its reverse would outrun the collisions of hard spheres 5 Å across. It's the forward rate alone, in the high-pressure limit, so a small molecule at a reactor's pressure can be far slower, and a surface far faster. The rates aren't checked against measurements, and an error of 10 kJ/mol changes one 8-fold at 300 °C. The methods share their entropies, whose error can be tenfold too, and isn't in the spread.", "200 °C": {"log10_of_the_rate_per_s": {"ωB97M-V": -6.8, "PBE0-D3(BJ)": -7.8, "r²SCAN-D4": -7.2, "ωB97M(2)": -7.2, "CCSD(T)": -7.1}, "spread_across_methods_in_powers_of_ten": 1.0, "in_ωB97M-V": {"set_by": "the saddle", "ΔH_kJ_per_mol": 176, "log10_of_the_prefactor_of_exp(−ΔH/RT)_per_s": 12.6}}, "300 °C": {"log10_of_the_rate_per_s": {"ωB97M-V": -3.3, "PBE0-D3(BJ)": -4.1, "r²SCAN-D4": -3.6, "ωB97M(2)": -3.6, "CCSD(T)": -3.6}, "spread_across_methods_in_powers_of_ten": 0.8, "in_ωB97M-V": {"set_by": "the saddle", "ΔH_kJ_per_mol": 176, "log10_of_the_prefactor_of_exp(−ΔH/RT)_per_s": 12.7}}, "400 °C": {"log10_of_the_rate_per_s": {"ωB97M-V": -0.8, "PBE0-D3(BJ)": -1.5, "r²SCAN-D4": -1.1, "ωB97M(2)": -1.1, "CCSD(T)": -1.1}, "spread_across_methods_in_powers_of_ten": 0.7, "in_ωB97M-V": {"set_by": "the saddle", "ΔH_kJ_per_mol": 175, "log10_of_the_prefactor_of_exp(−ΔH/RT)_per_s": 12.8}}}, "species": [{"species": "TaCl4(NMe2)", "name": "tetrachloro(dimethylamido)tantalum", "formula": "C2H6Cl4NTa", "spin": "singlet", "starts_relaxed": {"by the learned potential": 24, "by DFT, until clearly higher": 2}, "in_PBE0-D3(BJ)": {"bonds_to_the_centre": [{"ligand": "Cl", "count": 2, "distances_Å": {"Ta–Cl": 2.316}, "bond_order": 0.93, "relaxed_force_constant_N_per_m": 170, "ligand's_intrinsic_charge_e": -0.33}, {"ligand": "Cl", "count": 2, "distances_Å": {"Ta–Cl": 2.329}, "bond_order": 0.9, "relaxed_force_constant_N_per_m": 178, "ligand's_intrinsic_charge_e": -0.35}, {"ligand": "NMe2", "count": 1, "distances_Å": {"Ta–N": 1.899}, "bond_order": 1.25, "relaxed_force_constant_N_per_m": 458, "ligand's_intrinsic_charge_e": -0.02}], "angles_degrees": {"Cl–Ta–Cl": [87, 88, 149, 160], "Cl–Ta–N": [100, 106]}, "centre's_charge_e": {"intrinsic": 1.37, "Bader": 2.62}, "dipole_moment_D": 4.58, "highest_filled_level_eV": -8.09, "orbital_gap_eV": 5.13, "zero_point_energy_kJ_per_mol": 229.5, "entropy_at_298_K_J_per_mol_K": 471, "strongest_harmonic_infrared_bands_[cm⁻¹,km/mol]": [[365, 165], [379, 152], [994, 126], [1481, 30], [3030, 66]], "atoms_Å": "Ta 0.000 0.000 0.000; Cl -0.184 1.667 1.598; Cl -0.996 -1.731 -1.174; Cl 0.282 -1.491 1.767; Cl -1.049 1.449 -1.491; C 2.929 0.293 0.232; N 1.785 0.097 -0.642; C 2.125 -0.014 -2.049; H 2.615 0.372 1.271; H 3.455 1.210 -0.047; H 3.613 -0.556 0.139; H 2.620 0.903 -2.384; H 1.232 -0.166 -2.654; H 2.799 -0.862 -2.201"}}, {"species": "TaHCl4", "name": "tetrachlorohydridotantalum", "formula": "HCl4Ta", "spin": "singlet", "starts_relaxed": {"by the learned potential": 16, "by DFT, until clearly higher": 3}, "in_PBE0-D3(BJ)": {"bonds_to_the_centre": [{"ligand": "H", "count": 1, "distances_Å": {"Ta–H": 1.722}, "bond_order": 0.84, "relaxed_force_constant_N_per_m": 228, "ligand's_intrinsic_charge_e": -0.16}, {"ligand": "Cl", "count": 2, "distances_Å": {"Ta–Cl": 2.29}, "bond_order": 1.01, "relaxed_force_constant_N_per_m": 252, "ligand's_intrinsic_charge_e": -0.28}, {"ligand": "Cl", "count": 2, "distances_Å": {"Ta–Cl": 2.26}, "bond_order": 1.07, "relaxed_force_constant_N_per_m": 268, "ligand's_intrinsic_charge_e": -0.25}], "angles_degrees": {"Cl–Ta–Cl": [96, 122, 157], "Cl–Ta–H": [78, 119]}, "centre's_charge_e": {"intrinsic": 1.21, "Bader": 2.47}, "dipole_moment_D": 0.45, "highest_filled_level_eV": -8.66, "orbital_gap_eV": 5.42, "zero_point_energy_kJ_per_mol": 33.9, "entropy_at_298_K_J_per_mol_K": 381, "strongest_harmonic_infrared_bands_[cm⁻¹,km/mol]": [[368, 20], [383, 256], [409, 11], [906, 17], [1986, 88]], "atoms_Å": "Ta 0.000 0.000 0.000; H 0.245 1.136 -1.271; Cl 2.252 -0.191 -0.365; Cl -2.119 0.804 -0.321; Cl -0.493 -2.144 -0.519; Cl 0.180 0.693 2.144"}}, {"species": "MeN=CH2", "name": "N-methylmethanimine", "formula": "C2H5N", "smiles": "C=NC", "spin": "singlet"}], "run_times": ["search over shapes, conformers and spins, with the learned potential OrbMol-v2, 3 runs (6 to 14 atoms): 20 to 47 s each on 4 vCPUs (AMD EPYC, Intel Xeon).", "PBE0-D3(BJ) relaxations and vibrations, in the DFT code (14 atoms): 484 s on 8 vCPUs (AMD EPYC).", "single points in four functionals, with PBE0's charges and bond orders, in the DFT code, 2 runs (14 atoms): 139 to 187 s each on 8 vCPUs (AMD EPYC).", "PBE0-D3(BJ) relaxations and vibrations, in the DFT code, 2 runs (6 to 8 atoms): 34 to 422 s each on 4 vCPUs (AMD EPYC).", "single points in four functionals, with PBE0's charges and bond orders, in the DFT code, 2 runs (6 to 8 atoms): 23 to 115 s each on 4 vCPUs (AMD EPYC).", "PBE0 single points without and with spin–orbit coupling, in the DFT code, 2 runs (14 atoms): 23 to 24 s each on 8 vCPUs (AMD EPYC).", "CCSD(T) in a triple-zeta basis, and MP2 in a quadruple-zeta one, in the DFT code, 2 runs (14 atoms): 299 to 323 s each on 32 vCPUs (AMD EPYC).", "PBE0 single points without and with spin–orbit coupling, in the DFT code, 2 runs (6 to 8 atoms): 4 to 10 s each on 4 vCPUs (AMD EPYC).", "CCSD(T) in a triple-zeta basis, and MP2 in a quadruple-zeta one, in the DFT code (6 atoms): 32 s on 16 vCPUs (AMD EPYC).", "CCSD(T) in a triple-zeta basis, and MP2 in a quadruple-zeta one, in the DFT code (8 atoms): 6 s on 8 vCPUs (AMD EPYC).", "search for the saddle point, with the learned potential OrbMol-v2 (14 atoms): 236 s on 4 vCPUs (AMD EPYC).", "PBE0-D3(BJ) saddle search and vibrations, in the DFT code (14 atoms): 291 s on 8 vCPUs (AMD EPYC)."]}